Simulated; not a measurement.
{"formula": "NiIn2GeO6", "space_group": "R3", "property": "electronic permittivity and Born charges", "method": {"name": "HSE06 perturbation theory, with the ions held, on the structure from r²SCAN+U (U = 2.4 eV on Ni), in its magnetic order", "program": "dft", "known_error": "In our tests of HSE06 on 15 magnetic insulators, beside four in which it gave no value or didn't finish, the electronic permittivity was typically 6% from the measured one, and no crystal's mean error was much over 10%, except in two compounds of Eu, whose values were 20 and 51% too high."}, "notes": ["The indices and the reflectance, at normal incidence, hold well below the gap and above the vibrations, and the polarisability is by Clausius and Mossotti's relation. A single permittivity is a mean over directions, and the single index and the reflectance follow from the mean electronic permittivity. The principal indices are listed lowest first, and the birefringence is their spread.", "Tensors have x along a and y in the plane of a and b, and a Born tensor is that of the atom at its site's listed position, with a row for each direction of the field. An element's sites are numbered in the structure's order.", "The structure's stability wasn't tested in HSE06.", "The remaining notes are on the crystal's structure and ground state.", "In our tests on oxides of divalent Mn or Ni, the gap in r²SCAN with a U was mostly too narrow, by up to 1.8 eV.", "r²SCAN+U can choose the wrong magnetic order, or give one to a crystal that really has none."], "caution": "Some of these results are doubtful; see the notes after them.", "structure": {"cell": {"a": 5.249, "c": 13.786}, "sites": [["Ni", "3a", 0, 0, 0], ["In", "3a", 0, 0, 0.2161], ["In", "3a", 0, 0, 0.7192], ["Ge", "3a", 0, 0, 0.506], ["O", "9b", 0.0277, 0.7292, 0.5972], ["O", "9b", 0.0493, 0.3364, 0.1039]], "relaxed_in": "r²SCAN+U (U = 2.4 eV on Ni)", "starting_structure": "a calculated one from the Alexandria database"}, "values": {"electronic_permittivity": 4.17, "refractive_index": 2.04, "principal_refractive_indices": [2.008, 2.06, 2.06], "birefringence": 0.051, "reflectance_below_the_gap": 0.117, "electronic_polarisability_Å3_per_formula_unit": 13.5, "electronic_permittivity_tensor": [[4.24, 0, 0], [0, 4.24, 0], [0, 0, 4.03]], "born_charges_e": [{"site": "Ni", "mean": 2.18, "tensor": [[2.17, -0.02, 0], [0.02, 2.17, 0], [0, 0, 2.21]]}, {"site": "In1", "mean": 3.37, "tensor": [[3.49, -0.15, 0], [0.15, 3.49, 0], [0, 0, 3.11]]}, {"site": "In2", "mean": 3.43, "tensor": [[3.42, 0.05, 0], [-0.05, 3.42, 0], [0, 0, 3.47]]}, {"site": "Ge", "mean": 4.15, "tensor": [[4.17, 0.15, 0], [-0.15, 4.17, 0], [0, 0, 4.11]]}, {"site": "O1", "mean": -2.17, "tensor": [[-2.05, 0.17, -0.39], [0.22, -2.28, 0.02], [-0.44, -0.09, -2.17]]}, {"site": "O2", "mean": -2.21, "tensor": [[-2.08, -0.05, -0.34], [-0.07, -2.42, -0.35], [-0.47, -0.41, -2.13]]}]}, "ground_state": {"method": "r²SCAN+U", "program": "dft", "energy_above_hull_meV_per_atom": 51, "magnetic_order": "antiferromagnetic"}, "notes_on_the_results": {"notes": ["Those differ slightly, which adds to the error of any difference between the runs, and can by itself fail a check.", "The field's k-mesh was a little too coarse. So HSE06's response is corrected by half of the change that PBEsol+U shows from that mesh to a converged one, since HSE06's electronic permittivity changed by about that share in our tests. Uncorrected, the mean electronic permittivity is 4.14."]}, "run_times": {"this_property": ["HSE06 single point (20 atoms, 25 k-points, spin-polarised): 30 s on 16 vCPUs (Intel Xeon).", "HSE06 DFPT permittivity and Born charges with their ground state (20 atoms, 25 k-points, spin-polarised): 13 min on 32 vCPUs (Intel Xeon).", "PBEsol+U single point (20 atoms, 49 k-points, spin-polarised): 16 s on 4 vCPUs (Intel Xeon).", "PBEsol+U single point (20 atoms, 196 k-points, spin-polarised): 18 s on 16 vCPUs (Intel Xeon).", "PBEsol+U single point with band energies, 2 runs (20 atoms, 196 k-points, spin-polarised): 10 s (bands at 46 k-points) and 20 s (bands at 13 k-points) on 16 vCPUs.", "PBEsol+U DFPT permittivity and Born charges with their ground state (20 atoms, 25 k-points, spin-polarised): 2.6 min on 16 vCPUs (Intel Xeon).", "PBEsol+U DFPT permittivity and Born charges with their ground state (20 atoms, 75 k-points, further k-points of its own for the field's response, spin-polarised): 20 s on 16 vCPUs (AMD EPYC).", "Together these used 8.1 vCPU-hours."]}}